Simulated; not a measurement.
{"formula": "YCo3Ga2", "space_group": "P6/mmm", "property": "orbital make-up of the electronic states", "method": {"name": "r²SCAN, with Löwdin's projections of the states", "program": "our DFT code", "known_error": "In our tests on 61 crystals, our DFT code and VASP agreed within 0.05 eV on a centre and 1 point on a share nine times in ten, but another choice of orbitals often changes a share by 10 to 60% of itself, and typically moves a centre by 0.1 eV, or by 0.3 for an early metal's d and 0.7 for a metal's p."}, "notes": ["Our DFT code projects the states on free atoms' orbitals, made orthogonal by Löwdin's method, and our own script averages over energy, so counts and shares are approximate.", "A shell's centre is the mean energy of the middle 80% of its filled states, over all its element's atoms, and its marks are the means around their 10% and 90% points. Its count includes its share of the bonds, so a formally empty shell has one too.", "Energies are from the Fermi level, and states are counted down to −12 eV, or −17 for Y 4d, Ga 4s and Ga 4p. A shell may have gaps between its marks, so its centre is a mean and needn't be a level. Weight in a distant band can pull a mark far out, and the centre too.", "Densities of states are of both spins, and are converged to about 5%, except beside narrow peaks and in dips. Those at the Fermi level are averaged over about 0.1 eV, so beside a steep edge they take in its tail.", "The rest of the states lies in shells that aren't named, such as most elements' outer s, or in no orbital, as between the atoms. Most metals' empty p shells aren't projected on, so their neighbours' counts and shares take in part of that weight.", "The d shell of Y is wide enough to take in part of the neighbours' states, so its weight in the filled states and at the Fermi level can be too high.", "The remaining notes are on the crystal's structure and ground state.", "A real form can lie above another if it is made at high pressure or temperature. DFT can also misrank two forms, as r²SCAN puts rutile above anatase, and hcp Co above bcc.", "r²SCAN puts the magnetic metals Cr, Fe and Co too low in energy beside many of their compounds, so one that has been made can seem unstable, most of all where that element is among its competing phases.", "r²SCAN can give a metal moments that are too large, or that the real one lacks, and can choose the wrong order."], "values": {"filled_shells": {"Y 4d": {"electrons_per_atom": 2.2, "centre_eV": -2.71, "lower_mark_eV": -6.9, "upper_mark_eV": -0.5}, "Co 3d": {"electrons_per_atom": 7.8, "centre_eV": -2.35, "lower_mark_eV": -4.1, "upper_mark_eV": -0.8}, "Ga 4s": {"electrons_per_atom": 1.1, "centre_eV": -7.31, "lower_mark_eV": -9.7, "upper_mark_eV": -2.9}, "Ga 4p": {"electrons_per_atom": 2.5, "centre_eV": -3.62, "lower_mark_eV": -7.3, "upper_mark_eV": -0.9}}, "states_at_the_fermi_level_per_eV_per_atom": 0.56, "mean_states_per_eV_per_atom_in_ranges_from_the_fermi_level": {"−1.5 to 0 eV": 0.83, "−0.3 to 0 eV": 0.62, "0 to 0.3 eV": 0.68, "0 to 1.5 eV": 0.72}, "shares_at_the_fermi_level_percent": {"Co 3d": 63, "Ga 4p": 14, "Y 4d": 11, "Ga 4s": 1, "the rest": 11}, "states_at_the_fermi_level_per_eV_per_atom_of_its_element": {"Y 4d": 0.37, "Co 3d": 0.7, "Ga 4s": 0.02, "Ga 4p": 0.24}}, "structure": {"cell": {"a": 8.781, "c": 3.992}, "sites": [["Y", "1a", 0, 0, 0], ["Y", "2d", "1/3", "2/3", 0.5], ["Co", "3f", 0.5, 0, 0], ["Co", "6l", 0.1856, 0.3712, 0], ["Ga", "6k", 0.3073, 0, 0.5]], "relaxed_in": "r²SCAN", "starting_structure": "a measured one from the Crystallography Open Database"}, "ground_state": {"method": "r²SCAN", "program": "our DFT code", "energy_above_hull_meV_per_atom": 76, "magnetic_order": "antiferromagnetic"}, "notes_on_the_results": {"notes": ["Within 1.5 eV of the Fermi level the density of states, per eV and atom and averaged over about 0.1 eV, is highest (1.16) at −1.00 eV. Within 1.5 eV of the Fermi level it is lowest (0.54) at −0.05 eV.", "The remaining notes are on the crystal's structure and ground state.", "Another structure of this formula, one built by analogy with a form of TbCo₃Ga₂, in space group P-62m, lies 21 meV per atom below the crystal."]}, "run_times": {"this_property": ["Our DFT code, r²SCAN single point with density of states (36 atoms, 5×5×5 k-mesh, 9×9×9 k-mesh for the density of states, spin-polarised): 3.1 min on 16 vCPUs (AMD EPYC)."]}}